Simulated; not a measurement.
{"formula": "Hg2GeO4", "space_group": "Fddd", "property": "Seebeck coefficient against doping and temperature", "of": {"carriers": "holes"}, "method": {"name": "Boltzmann equation at a constant relaxation time, on HSE06's bands with spin–orbit coupling, as our own script fitted them to its levels and r²SCAN's", "program": "The DFT code and BoltzTraP2 26.3.1", "known_error": "In our only tests with gaps over 1 eV in r²SCAN, on three oxides and TiCoSb, whose gaps reach 2.2 eV, it fell short of all 14 measured coefficients, typically by a third."}, "notes": ["BoltzTraP2 interpolated the bands from 215 k-points that symmetry leaves distinct, and misses further points near the edges by about 2 meV.", "Each mass is that of one parabolic band with as many holes and the same conductivity or Seebeck coefficient.", "The values without an axis are for grains of all orientations side by side.", "While one sign of carrier conducts, the coefficient depends on how the relaxation time changes with energy, and not on its length. The second set of values has scattering in proportion to the density of states, which in doped crystals missed measurements by more, nearly always falling short, and sometimes had the wrong sign.", "Doping only moves the Fermi level in the static crystal's bands, which is crude at 10²¹ per cm³. Phonon drag and polarons are left out, and whether the crystal can be so doped or so heated isn't calculated.", "The remaining notes are on the crystal's structure and ground state.", "The gap in r²SCAN is typically 20 to 30% too narrow, by our tests."], "caution": "Some of these results are doubtful; see the notes after them.", "structure": {"origin_choice": 2, "cell": {"a": 6.686, "b": 10.81, "c": 11.49}, "sites": [["Hg", "16f", 0.125, 0.4481, 0.125], ["Ge", "8a", 0.125, 0.125, 0.125], ["O", "32h", 0.0191, 0.272, 0.4589]], "relaxed_in": "r²SCAN", "starting_structure": "a measured one from the Crystallography Open Database"}, "values": {"net_doping_per_cm3": [1e+18, 1e+19, 1e+20, 1e+21], "seebeck_coefficient_microvolt_per_K": {"300 K": [732, 534, 341, 168], "600 K": [824, 625, 427, 233], "900 K": [856, 658, 459, 261]}, "seebeck_coefficient_with_scattering_by_density_of_states_microvolt_per_K": {"300 K": [603, 405, 212, 62], "600 K": [741, 543, 347, 167], "900 K": [813, 615, 418, 229]}, "seebeck_coefficient_by_axis_microvolt_per_K": {"a": {"300 K": [754, 556, 361, 178], "600 K": [830, 632, 434, 237], "900 K": [860, 661, 463, 264]}, "b": {"300 K": [700, 503, 310, 144], "600 K": [808, 610, 412, 221], "900 K": [847, 649, 450, 254]}, "c": {"300 K": [733, 535, 342, 176], "600 K": [827, 628, 430, 236], "900 K": [857, 658, 460, 262]}}, "conductivity_over_relaxation_time_1e18_per_ohm_m_s": {"300 K": [0.0093, 0.093, 0.9, 7.5], "600 K": [0.0059, 0.059, 0.58, 5.4], "900 K": [0.0046, 0.046, 0.46, 4.4]}, "conductivity_over_relaxation_time_by_axis_1e18_per_ohm_m_s": {"a": {"300 K": [0.011, 0.11, 1.1, 10], "600 K": [0.0079, 0.079, 0.78, 7.4], "900 K": [0.0063, 0.063, 0.63, 6.0]}, "b": {"300 K": [0.0084, 0.084, 0.8, 5.8], "600 K": [0.0044, 0.044, 0.43, 3.9], "900 K": [0.0032, 0.032, 0.32, 3.0]}, "c": {"300 K": [0.0083, 0.083, 0.8, 6.6], "600 K": [0.0054, 0.054, 0.53, 5.0], "900 K": [0.0043, 0.042, 0.42, 4.1]}}, "fermi_level_below_the_valence_band_top_eV": {"300 K": [-0.15, -0.09, -0.03, 0.04], "600 K": [-0.37, -0.26, -0.14, -0.01], "900 K": [-0.62, -0.44, -0.26, -0.07]}, "conductivity_mass_in_electron_masses": {"300 K": [3.0, 3.0, 3.1, 3.8], "600 K": [4.8, 4.8, 4.8, 5.2], "900 K": [6.1, 6.1, 6.2, 6.4]}, "seebeck_mass_in_electron_masses": {"300 K": [6.3, 6.4, 6.5, 7.3], "600 K": [6.4, 6.5, 6.4, 6.4], "900 K": [5.5, 5.5, 5.5, 5.3]}, "highest_power_factor_over_relaxation_time_1e10_W_per_m_K2_s": {"300 K": 21, "600 K": 29, "900 K": 30}, "doping_at_that_power_factor_per_cm3": {"300 K": 1e+21, "600 K": 1e+21, "900 K": 1e+21}, "seebeck_coefficient_at_that_power_factor_microvolt_per_K": {"300 K": 168, "600 K": 233, "900 K": 261}, "gap_of_these_bands_eV": 2.47}, "ground_state": {"method": "r²SCAN", "program": "dft", "energy_above_hull_meV_per_atom": 2, "magnetic_order": "none"}, "notes_on_the_results": {"notes": ["The bands are r²SCAN's, corrected by a fit to HSE06's own levels at 38 k-points. Near the edges the fit misses a point that is left out of it by about 6 meV, on average.", "The bands have a gap of 2.47 eV, against a gap of 1.57 eV in r²SCAN with spin–orbit coupling.", "Within 0.3 eV of their top, the valence bands have maxima at a point near k = (0.74, 0.01, 0.01) (2 valleys), at Γ (one valley, 0.09 eV lower), at a point near k = (0.5, 0, 0) (2 valleys, 0.10 eV lower), at the zone-boundary point k = (0, 1, 0) (one valley, 0.12 eV lower) and further off at other points. Here k is in the reciprocal axes of the conventional cell. Valleys with a barrier of under 15 meV between them count as one.", "The highest power factor is sought among the dopings of 10¹⁷ to 10²¹ per cm³ that give the coefficient the carriers' own sign, and leave the Fermi level within 0.5 eV of the gap. At 300, 600 and 900 K it is still rising at one of those limits."]}, "run_times": {"this_property": ["r²SCAN+SOC single point with band energies, 6 runs (14 atoms, 45 k-points): from 8 s (bands at 12 k-points) to 34 s (bands at 85 k-points) on 16 vCPUs, summing to 2.2 min.", "Gaussian-process model of a hybrid's correction to the bands, 3 runs: 1 to 2 s each on 4 vCPUs (AMD EPYC), summing to 4 s.", "HSE06+SOC single point with band energies, 3 runs (14 atoms, 3×3×3 k-mesh, light settings): from 1.9 min (bands at 9 k-points) to 3.2 min (bands at 12 k-points) on 16 vCPUs (Intel Xeon), summing to 6.9 min.", "BoltzTraP2, band interpolation and Boltzmann transport (14 atoms, 9 bands, 215 irreducible k-points): 5 s on 4 vCPUs (AMD EPYC).", "BoltzTraP2, band interpolation and search for valleys (14 atoms, 9 bands, 215 irreducible k-points): 3 s on 4 vCPUs (AMD EPYC).", "Together these used 2.4 vCPU-hours."]}}